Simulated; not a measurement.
{"formula": "Cd3P2", "space_group": "P4_2/nmc", "property": "cell", "units": {"volume": "Å³ per atom", "a": "Å", "c": "Å"}, "notes": ["A calculated cell leaves out zero-point and thermal expansion, unless its method names them.", "The starting structure is a calculated one from the Materials Project, with 40 atoms in the primitive cell.", "This is the tetragonal Cd₃P₂, of the Zn₃P₂ type. It has also been described as cubic.", "A method without structure_from relaxed the crystal itself. Its time sums all of its runs on this crystal, with any search of magnetic orders. A method with structure_from starts from that ground state, whose runs its time leaves out, and so does one with relaxed_again_from, which then relaxes the crystal by its own method. Runs on elements and free atoms, which many crystals share, are mostly left out too. Machines differ, so like runs' times can differ severalfold. K-points are counted before symmetry."], "calculated": {"the local density approximation": [{"method": "LDA", "program": "our DFT code", "values": {"volume": 22.35, "a": 8.601, "c": 12.087}, "vCPU_hours": 0.62, "longest_run": "Our DFT code, LDA single point (40 atoms, 18 k-points, spin-polarised): 64 s on 4 vCPUs (AMD EPYC)"}], "GGAs": [{"method": "AM05", "program": "VASP 6.6.1", "values": {"volume": 23.21, "a": 8.709, "c": 12.237}}, {"method": "BLYP", "program": "our DFT code", "values": {"volume": 26.43, "a": 9.074, "c": 12.841}, "vCPU_hours": 0.93, "longest_run": "Our DFT code, BLYP single point (40 atoms, 18 k-points, spin-polarised): 36 s on 4 vCPUs (AMD EPYC)"}, {"method": "PBE", "program": "VASP 6.6.1", "values": {"volume": 24.45, "a": 8.864, "c": 12.449}}, {"method": "PBE", "program": "our DFT code", "values": {"volume": 24.45, "a": 8.861, "c": 12.459}, "vCPU_hours": 0.71, "longest_run": "Our DFT code, PBE single point (40 atoms, 18 k-points, spin-polarised): 83 s on 4 vCPUs (AMD EPYC)"}, {"method": "PBEsol", "program": "our DFT code", "values": {"volume": 23.13, "a": 8.701, "c": 12.221}, "vCPU_hours": 0.67, "longest_run": "Our DFT code, PBEsol single point (40 atoms, 18 k-points, spin-polarised): 34 s on 4 vCPUs (AMD EPYC)"}, {"method": "PBEsol", "program": "VASP 6.6.1", "values": {"volume": 23.11, "a": 8.699, "c": 12.216}}, {"method": "revPBE", "program": "our DFT code", "values": {"volume": 25.17, "a": 8.946, "c": 12.578}, "vCPU_hours": 0.63, "longest_run": "Our DFT code, revPBE single point with band energies (40 atoms, 64 k-points, bands at 45 k-points): 41 s on 16 vCPUs (AMD EPYC)"}, {"method": "RPBE", "program": "our DFT code", "values": {"volume": 25.45, "a": 8.979, "c": 12.626}, "vCPU_hours": 0.82, "longest_run": "Our DFT code, RPBE single point (40 atoms, 18 k-points, spin-polarised): 98 s on 4 vCPUs (Intel Xeon)"}], "GGAs with dispersion forces": [{"method": "BEEF-vdW", "program": "VASP 6.6.1", "values": {"volume": 24.96, "a": 8.922, "c": 12.542}}, {"method": "optB86b-vdW", "program": "VASP 6.6.1", "values": {"volume": 23.77, "a": 8.782, "c": 12.326}}, {"method": "optB88-vdW", "program": "VASP 6.6.1", "values": {"volume": 24.32, "a": 8.847, "c": 12.429}}, {"method": "PBE+D3", "program": "our DFT code", "values": {"volume": 23.38, "a": 8.739, "c": 12.243}, "vCPU_hours": 0.55, "longest_run": "Our DFT code, PBE+D3 single point with band energies (40 atoms, 64 k-points, bands at 45 k-points): 34 s on 16 vCPUs (AMD EPYC)"}, {"method": "rev-vdW-DF2", "program": "VASP 6.6.1", "values": {"volume": 23.89, "a": 8.796, "c": 12.353}}, {"method": "revPBE+D3", "program": "our DFT code", "values": {"volume": 23.0, "a": 8.71, "c": 12.128}, "vCPU_hours": 0.55, "longest_run": "Our DFT code, revPBE+D3 single point with band energies (40 atoms, 36 k-points, bands at 3 k-points): 74 s on 4 vCPUs (AMD EPYC)"}, {"method": "rVV10", "program": "VASP 6.6.1", "values": {"volume": 24.82, "a": 8.903, "c": 12.523}}, {"method": "vdW-DF-cx", "program": "VASP 6.6.1", "values": {"volume": 23.34, "a": 8.731, "c": 12.247}}, {"method": "vdW-DF2", "program": "VASP 6.6.1", "values": {"volume": 27.14, "a": 9.153, "c": 12.959}}, {"method": "vdW-DF3-opt2", "program": "VASP 6.6.1", "values": {"volume": 23.75, "a": 8.778, "c": 12.328}}], "meta-GGAs": [{"method": "LAK", "program": "VASP 6.6.1", "values": {"volume": 25.09, "a": 8.941, "c": 12.553}}, {"method": "MS2", "program": "VASP 6.6.1", "values": {"volume": 23.47, "a": 8.749, "c": 12.265}}, {"method": "OFR2", "program": "VASP 6.6.1", "values": {"volume": 23.39, "a": 8.734, "c": 12.264}}, {"method": "revTPSS", "program": "VASP 6.6.1", "values": {"volume": 23.54, "a": 8.757, "c": 12.277}}, {"method": "r²SCAN", "program": "our DFT code", "values": {"volume": 23.83, "a": 8.788, "c": 12.341}, "vCPU_hours": 0.98, "longest_run": "Our DFT code, r²SCAN single point (40 atoms, 64 k-points): 52 s on 16 vCPUs (Intel Xeon)"}, {"method": "r²SCAN", "program": "VASP 6.6.1", "values": {"volume": 23.78, "a": 8.788, "c": 12.315}}, {"method": "r²SCAN+D3", "program": "our DFT code", "values": {"volume": 23.37, "a": 8.735, "c": 12.253}, "vCPU_hours": 0.6, "longest_run": "Our DFT code, r²SCAN+D3 single point with band energies (40 atoms, 36 k-points, bands at 33 k-points): 32 s on 16 vCPUs (AMD EPYC)"}, {"method": "r²SCAN+D4", "program": "our DFT code", "values": {"volume": 23.51, "a": 8.751, "c": 12.283}, "vCPU_hours": 0.67, "longest_run": "Our DFT code, r²SCAN+D4 single point with band energies (40 atoms, 36 k-points, bands at 3 k-points): 38 s on 16 vCPUs (AMD EPYC)"}, {"method": "r²SCAN+rVV10", "program": "our DFT code", "values": {"volume": 23.47, "a": 8.747, "c": 12.27}, "vCPU_hours": 0.85, "longest_run": "Our DFT code, r²SCAN+rVV10 relaxation (40 atoms, 36 k-points, 4 steps): 41 s on 16 vCPUs (Intel Xeon)"}, {"method": "r²SCAN-L", "program": "VASP 6.6.1", "values": {"volume": 24.07, "a": 8.828, "c": 12.353}}, {"method": "SCAN", "program": "VASP 6.6.1", "values": {"volume": 23.6, "a": 8.762, "c": 12.294}}], "hybrid functionals": [{"method": "B3LYP", "program": "our DFT code", "values": {"volume": 25.37, "a": 8.959, "c": 12.64}, "vCPU_hours": 3.1, "longest_run": "Our DFT code, B3LYP relaxation (40 atoms, 8 k-points, 6 steps): 2.6 min on 32 vCPUs (Intel Xeon)"}, {"method": "HSE06", "program": "our DFT code", "values": {"volume": 23.95, "a": 8.802, "c": 12.364}, "vCPU_hours": 2.0, "longest_run": "Our DFT code, HSE06 relaxation (40 atoms, 8 k-points, 4 steps): 83 s on 32 vCPUs (AMD EPYC)"}, {"method": "HSE06", "program": "VASP 6.6.1", "values": {"volume": 23.93, "a": 8.798, "c": 12.364}}, {"method": "HSE06+D3", "program": "our DFT code", "values": {"volume": 22.76, "a": 8.664, "c": 12.13}, "vCPU_hours": 2.0, "longest_run": "Our DFT code, HSE06+D3 relaxation (40 atoms, 8 k-points, 5 steps): 79 s on 32 vCPUs (AMD EPYC)"}, {"method": "HSEsol", "program": "our DFT code", "values": {"volume": 23.08, "a": 8.695, "c": 12.211}, "vCPU_hours": 7.2, "longest_run": "Our DFT code, HSEsol relaxation (40 atoms, 8 k-points, 6 steps): 10 min on 32 vCPUs (AMD EPYC)"}, {"method": "PBE0", "program": "our DFT code", "values": {"volume": 23.85, "a": 8.79, "c": 12.347}, "vCPU_hours": 2.1, "longest_run": "Our DFT code, PBE0 relaxation (40 atoms, 8 k-points, 3 steps): 1.7 min on 32 vCPUs (Intel Xeon)"}, {"method": "r²SCAN0", "program": "our DFT code", "values": {"volume": 23.6, "a": 8.76, "c": 12.301}, "vCPU_hours": 2.1, "longest_run": "Our DFT code, r²SCAN0 relaxation (40 atoms, 8 k-points, 4 steps): 1.9 min on 32 vCPUs (Intel Xeon)"}, {"method": "r²SCANh", "program": "our DFT code", "values": {"volume": 23.73, "a": 8.777, "c": 12.32}, "vCPU_hours": 1.8, "longest_run": "Our DFT code, r²SCANh relaxation (40 atoms, 8 k-points, 4 steps): 79 s on 32 vCPUs (AMD EPYC)"}]}, "without_a_value": [{"methods": ["r²SCAN in ABINIT"], "why": "It gave no result. Our own script stopped ABINIT's run of band energies, because its log had been silent for 30 minutes. But ABINIT logs only the first k-point of such a run, so it was probably still working. That is listed as an error, though the stop was ours."}]}